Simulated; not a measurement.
{"material": "amorphous Al₃O₃N", "nominal_atomic_percent": {"Al": 42.86, "N": 14.29, "O": 42.86}, "how_its_cells_were_made": "The learned potential PET-MAD-S 1.6 cooled 6 melts of about 98 atoms (starting temperature 3500 to 3800 K) at 78 to 250 K/ps, with its pressure corrected to DFT's, to 45% of their starting temperature, and then to 300 K in a few ps. VASP, in r²SCAN+rVV10 without spin, then relaxed each glass's atoms and volume at 0 K. Springs kept the hot anions from pairing. So fast a quench leaves more disorder than a real glass has, and the composition may really crystallise or unmix.", "cell": "Number 1 of 6. One cell's values scatter about the glass's.", "atoms_in_the_cell": {"Al": 42, "N": 14, "O": 42}, "structure": {"method": "A learned potential's quench, last relaxed in r²SCAN+rVV10 by our DFT code.", "cubic_cell_side_angstrom": 10.177, "positions_angstrom": {"Al": [[3.31, 4.62, 0.26], [4.4, 1.64, 4.39], [8.84, 3.05, 6.41], [4.85, 3.45, 2.23], [2.58, 0.06, 5.13], [3.75, 4.49, 5.13], [4.99, 1.81, 9.7], [6.71, 0.78, 8.12], [6.57, 3.83, 4.3], [9.69, 1.16, 3.36], [5.38, 9.13, 4.22], [1.93, 1.74, 2.23], [7.93, 5.56, 8.51], [1.92, 2.53, 6.76], [4.64, 9.29, 7.16], [3.72, 9.16, 9.66], [1.09, 4.31, 2.11], [1.22, 2.29, 9.27], [8.91, 6.28, 1.28], [7.12, 8.27, 7.22], [7.99, 9.76, 0.1], [8.37, 3.3, 1.71], [4.99, 6.72, 8.85], [5.93, 8.04, 1.45], [9.3, 7.9, 8.73], [0.7, 3.84, 4.66], [7.33, 6.72, 3.66], [2.65, 5.26, 7.51], [6.46, 4.99, 0.88], [1.42, 8.36, 7.44], [7.29, 0.81, 5.26], [5.29, 4.02, 8.26], [10.09, 0.51, 6.71], [0.56, 6.9, 3.41], [0.92, 9.9, 0.77], [8.37, 2.67, 9.11], [3.0, 7.46, 5.15], [8.61, 5.99, 5.69], [2.95, 8.94, 2.53], [6.58, 1.02, 2.22], [1.47, 7.08, 0.35], [5.46, 6.18, 6.01]], "N": [[5.93, 0.71, 3.94], [6.19, 5.39, 9.15], [8.37, 6.88, 7.23], [4.43, 4.76, 6.83], [5.4, 7.54, 7.26], [6.52, 9.97, 6.6], [2.39, 8.72, 0.78], [6.76, 3.78, 2.5], [6.89, 5.5, 5.03], [3.93, 9.06, 5.37], [7.14, 6.63, 1.8], [4.67, 3.37, 4.08], [4.9, 0.2, 8.87], [0.62, 2.71, 3.16]], "O": [[2.01, 7.93, 3.7], [4.12, 6.2, 4.72], [6.87, 9.56, 1.46], [9.48, 4.5, 5.49], [7.41, 2.64, 5.35], [7.64, 3.75, 0.17], [4.71, 4.96, 1.3], [7.58, 8.73, 8.91], [8.48, 4.01, 7.87], [0.33, 2.33, 5.89], [7.54, 1.14, 9.72], [3.02, 8.87, 8.05], [9.0, 0.48, 4.86], [2.15, 4.06, 5.71], [2.81, 3.31, 1.79], [0.2, 7.21, 1.71], [9.89, 2.63, 10.01], [3.04, 0.61, 3.34], [3.21, 1.58, 5.78], [6.12, 2.48, 8.28], [2.06, 6.82, 6.53], [1.22, 9.61, 5.87], [9.13, 6.86, 4.16], [1.79, 5.38, 0.81], [6.71, 8.11, 4.44], [0.7, 0.19, 2.46], [1.25, 5.29, 3.62], [8.63, 1.52, 7.46], [9.94, 9.14, 7.61], [9.49, 4.69, 1.85], [4.92, 7.88, 0.01], [3.37, 5.9, 9.07], [5.22, 1.83, 1.31], [4.66, 8.54, 2.65], [1.88, 1.24, 0.44], [0.9, 7.37, 8.9], [1.85, 3.71, 8.19], [1.3, 1.24, 7.87], [4.08, 3.31, 9.47], [9.64, 9.28, 0.11], [8.32, 1.55, 2.26], [8.87, 6.41, 9.75]]}}, "density": {"method": "The volume that VASP's r²SCAN+rVV10 gave after the learned potential's quench.", "known_error": "It was 4% from the measured density (root mean square) in 45 oxide glasses and dense films.", "g_per_cm3": 3.15}, "thermal_conductivity": {"method": "Calculated by the harmonic theory of Allen and Feldman, in r²SCAN+rVV10 without spin, by our plane-wave PAW DFT code. That relaxed the cell's atoms again at its volume, to 0.003 eV/Å, and found its force constants by perturbation theory, at 500 eV and Γ. They were interpolated to 4×4×4 wavevectors, with the long-ranged forces of the Born charges. A mode's diffusivity sums its couplings to the others by the heat flux, and we gave that sum's delta function a Gaussian's standard deviation of 1.6 meV, which is four spacings of the lower half of the modes. The modes have Bose–Einstein statistics, and the structure is frozen at every temperature. Anharmonicity, the long free paths of sound waves, any electrons' heat and a film's interfaces are left out.", "known_error": "It usually reads low, and it failed its check on films. For about 55 bulk oxide glasses at room temperature, it gave a median 0.8 of the measured value, and 0.65 to 1.1 for eight in ten. About a quarter of those were measured as diffusivities, which we multiplied by our own heat capacities. For 19 oxide and nitride films the median was 0.8 too, but that range was 0.5 to 1.6, and it predicted the changes between one laboratory's films no better than assuming none. In–Zn and In–Ga–Zn oxides read 0.45 to 0.75, and no oxide of Hf or Zr could be checked. Other temperatures are nearly unchecked, and the cold values can be much lower still, as Si₃N₄'s was at 100 K.", "cautions": ["Some of these results are doubtful; see the notes after them."], "at_300_k_w_per_m_k": 1.52, "along_x_y_and_z_at_300_k_w_per_m_k": [1.52, 1.5, 1.55], "by_temperature_w_per_m_k": {"100 K": 0.542, "150 K": 0.891, "200 K": 1.17, "250 K": 1.37, "300 K": 1.52, "400 K": 1.72, "500 K": 1.83, "600 K": 1.9}, "notes_on_the_results": {"cautions": ["In this cell, halving or doubling the Gaussian changes the value at 100 K by 11%."]}}, "dielectric_response": {"method": "Perturbation theory in r²SCAN+rVV10 by our DFT code, on a shifted 2×2×2 mesh, with the ions' part from the harmonic modes at Γ. One soft mode can dominate that part in a cell.", "known_error": "These weren't themselves checked against measurements. In 356 oxide cells both constants were a median 2% above those of a method in VASP, whose static constant erred by about 25% against measured oxides. That one was 1.6 to 1.8 times too high for five of nine films with much La or Zr, and only 0.4 to 0.6 of the four highest measured constants, those of Nb₂O₅, SrTa₂O₆, LaLuO₃ and a bismuth borate.", "electronic_dielectric_constant": 3.19, "static_dielectric_constant": 9.34, "mean_born_charges_e": {"Al": 2.71, "N": -2.25, "O": -1.96}}, "notes_on_the_results": {"remarks": ["1 of the 6 melts showed Bragg peaks at first, and ended amorphous only when cooled again, faster."]}, "run_times": ["r²SCAN+rVV10 relaxation, perturbation theory with a field and Allen–Feldman sums in our DFT code (98 atoms): 303 s on 16 vCPUs (AMD EPYC)."]}